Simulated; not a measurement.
{"formula": "MnSnI4", "space_group": "C2/m", "property": "effective masses", "method": {"name": "r²SCAN+U+rVV10 without spin–orbit coupling or phonons, as the bare bands' conductivity masses, averaged over each edge's carriers at 300 K", "program": "The DFT code and BoltzTraP2 26.3.1", "known_error": "We have no test on magnets, whose masses depend strongly on the functional and the U."}, "notes": ["The layers lie in the bc plane.", "A carrier's mass is the harmonic mean over directions.", "The distance to the next band is the least at one k-point, among the states within 0.1 eV of the edge.", "Spin–orbit coupling on its heavy atoms can change the masses markedly.", "The moments are held in their order, which a real crystal may have lost at 300 K. Another order, even of nearly the same energy, can halve or double a heavy mass.", "These masses can depend strongly on the U, and with the same U two codes differed by a quarter in one of our tests. Real carriers in such a crystal may hop as small polarons, which are left out.", "The remaining notes are on the crystal's structure and ground state.", "In our tests on five chlorides and bromides, the gap in r²SCAN with a U was up to 1.5 eV too narrow.", "With spin–orbit coupling a gap in r²SCAN+U+rVV10 is usually too narrow, so it needn't be nearer the real one than the gap without.", "r²SCAN+U+rVV10 can choose the wrong magnetic order, or give one to a crystal that really has none."], "structure": {"cell": {"a": 15.634, "b": 4.283, "c": 7.627, "beta": 117.96}, "sites": [["Mn", "2a", 0, 0, 0], ["Sn", "2d", 0, 0.5, 0.5], ["I", "4i", 0.1283, 0, 0.8179], ["I", "4i", 0.3772, 0, 0.7316]], "relaxed_in": "r²SCAN+U+rVV10 (U = 1.7 eV on Mn)", "starting_structure": "a calculated one, made by putting other elements into a structure from the Materials Project or the Crystallography Open Database and relaxing it with the learned potential PET-OMat"}, "values": {"electron_mass_mₑ": 0.52, "electron_masses_by_direction_mₑ": {"along c": 0.33, "along b": 0.37, "normal to the bc plane": 18}, "electron_mass_within_layers_mₑ": 0.35, "electron_density_of_states_mass_mₑ": 1.3, "effective_density_of_conduction_states_at_300_K_per_cm3": 3.5e+19, "distance_to_the_next_conduction_band_of_its_spin_eV": 0.05, "hole_mass_mₑ": 0.67, "hole_masses_by_direction_mₑ": {"at 13° from the normal to the ab plane": 0.38, "along b": 1.0, "at 13° from a": 1.1}, "hole_mass_within_layers_mₑ": 0.58, "hole_density_of_states_mass_mₑ": 0.75, "effective_density_of_valence_states_at_300_K_per_cm3": 1.6e+19, "distance_to_the_next_valence_band_of_its_spin_eV": 0.33}, "ground_state": {"method": "r²SCAN+U+rVV10", "program": "dft", "energy_above_hull_meV_per_atom": 16, "magnetic_order": "antiferromagnetic"}, "notes_on_the_results": {"notes": ["The magnetic cell is twice as large as the crystal's primitive cell. That folds the bands, so the next band can be the same one, brought from another wavevector."]}, "run_times": {"this_property": ["r²SCAN+U+rVV10 single point with band energies, 6 runs (12 atoms, 120 k-points, spin-polarised): from 36 s (bands at 40 k-points) to 2.3 min (bands at 270 k-points) on 16 vCPUs (Intel Xeon), summing to 8.7 min.", "BoltzTraP2, band interpolation and Boltzmann transport (12 atoms, 12 bands, 713 irreducible k-points): 23 s on 4 vCPUs (AMD EPYC).", "Together these used 2.3 vCPU-hours."]}}